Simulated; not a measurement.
{"series": "Exchange of hydroxide, oxide or water for C₂H₅NO₂, to give Sb(III) with n × glycinate, at a net charge of 0", "what_changes": "the number of ligands, n", "about": "These values are gathered from the members' own records, and the series may have further members that aren't given here. A pair of members is compared in the methods that have both. The methods disagree on it if two put it in opposite orders, each by more than any stated margin, and it's otherwise too close to tell if one is within that margin. Signs are counted likewise. A percentage is null where the mean size is within the margin. Agreement between methods doesn't show that they're right.", "quantities": [{"quantity": "log₁₀ K of exchange, with 12 outer waters", "methods_and_checks": ["Single points in def2-TZVPD and SMD water, with any CCSD(T) in a local approximation (DLPNO) and near its basis limit, on B3LYP-D4's structures and vibrations of the lowest forms that a learned potential proposed, at 25 °C. Any CCSD(T) has ωB97M-V's outer waters. All methods share their arrangements, which scatter by about 6 kJ/mol a solute, so small differences between members may be chance. We found too few measured constants of this sort to check it. As a rough guide, this is the check of our binding constants. Against 553 binding constants that were measured, or follow from measured constants, ωB97M-V's values with 12 outer waters were 2.5 powers of ten off on average (50% of their mean size), with a mean error of +1.8."], "members": [{"member": "n = 1", "note": "[Sb(OH)₃] + C₂H₅NO₂ ⇌ [Sb(C₂H₄NO₂)(OH)₂(H₂O)]. Its record lists a doubt.", "ωB97M-V": -3.0, "PBE0-D3(BJ)": -5.0, "r²SCAN-D4": -5.4, "CCSD(T)": -4.8}, {"member": "n = 2", "note": "[Sb(C₂H₄NO₂)(OH)₂(H₂O)] + C₂H₅NO₂ ⇌ [Sb(C₂H₄NO₂)₂(OH)(H₂O)] + H₂O. Its record lists a doubt.", "ωB97M-V": 1.9, "PBE0-D3(BJ)": 1.8, "r²SCAN-D4": 2.4, "CCSD(T)": 1.5}], "agreement": {"margin": 0.5, "all methods": {"on_each_member's_sign": {"agree": 2, "disagree": 0}, "on_each_pair's_order": {"agree": 1, "disagree": 0}}, "PBE0-D3(BJ) against ωB97M-V": {"on_each_member's_sign": {"agree": 2, "disagree": 0}, "on_each_pair's_order": {"agree": 1, "disagree": 0}, "mean_difference": -1.05, "mean_absolute_difference_as_percent_of_the_mean_size": 42.9, "mean_absolute_difference_in_changes_between_members_as_percent_of_their_mean_size": 38.8}, "r²SCAN-D4 against ωB97M-V": {"on_each_member's_sign": {"agree": 2, "disagree": 0}, "on_each_pair's_order": {"agree": 1, "disagree": 0}, "mean_difference": -0.95, "mean_absolute_difference_as_percent_of_the_mean_size": 59.2, "mean_absolute_difference_in_changes_between_members_as_percent_of_their_mean_size": 59.2}, "CCSD(T) against ωB97M-V": {"on_each_member's_sign": {"agree": 2, "disagree": 0}, "on_each_pair's_order": {"agree": 1, "disagree": 0}, "mean_difference": -1.1, "mean_absolute_difference_as_percent_of_the_mean_size": 44.9, "mean_absolute_difference_in_changes_between_members_as_percent_of_their_mean_size": 28.6}}}, {"quantity": "log₁₀ K of exchange, with no outer waters", "methods_and_checks": ["Single points in def2-TZVPD and SMD water, with any CCSD(T) in a local approximation (DLPNO) and near its basis limit, on B3LYP-D4's structures and vibrations of the lowest forms that a learned potential proposed, at 25 °C. Each species' form was chosen by ωB97M-V, allowing for outer waters, and so needn't be its lowest without them, or in another method. We found too few measured constants of this sort to check it. As a rough guide, this is the check of our binding constants. Against 553 binding constants that were measured, or follow from measured constants, ωB97M-V's values with no outer waters were 9.3 powers of ten off on average (185% of their mean size), with a mean error of +9.3."], "members": [{"member": "n = 1", "note": "[Sb(OH)₃] + C₂H₅NO₂ ⇌ [Sb(C₂H₄NO₂)(OH)₂(H₂O)]. Its record lists a doubt.", "ωB97M-V": -2.9, "PBE0-D3(BJ)": -2.9, "r²SCAN-D4": -3.3, "LC-ωPBE-D3(BJ)": -3.3, "CCSD(T)": -4.7}, {"member": "n = 2", "note": "[Sb(C₂H₄NO₂)(OH)₂(H₂O)] + C₂H₅NO₂ ⇌ [Sb(C₂H₄NO₂)₂(OH)(H₂O)] + H₂O. Its record lists a doubt.", "ωB97M-V": -1.1, "PBE0-D3(BJ)": -0.6, "r²SCAN-D4": -1.0, "LC-ωPBE-D3(BJ)": -1.3, "CCSD(T)": -1.6}], "agreement": {"margin": 0.5, "all methods": {"on_each_member's_sign": {"agree": 2, "disagree": 0}, "on_each_pair's_order": {"agree": 1, "disagree": 0}}, "PBE0-D3(BJ) against ωB97M-V": {"on_each_member's_sign": {"agree": 2, "disagree": 0}, "on_each_pair's_order": {"agree": 1, "disagree": 0}, "mean_difference": 0.25, "mean_absolute_difference_as_percent_of_the_mean_size": 12.5, "mean_absolute_difference_in_changes_between_members_as_percent_of_their_mean_size": 27.8}, "r²SCAN-D4 against ωB97M-V": {"on_each_member's_sign": {"agree": 2, "disagree": 0}, "on_each_pair's_order": {"agree": 1, "disagree": 0}, "mean_difference": -0.15, "mean_absolute_difference_as_percent_of_the_mean_size": 12.5, "mean_absolute_difference_in_changes_between_members_as_percent_of_their_mean_size": 27.8}, "LC-ωPBE-D3(BJ) against ωB97M-V": {"on_each_member's_sign": {"agree": 2, "disagree": 0}, "on_each_pair's_order": {"agree": 1, "disagree": 0}, "mean_difference": -0.3, "mean_absolute_difference_as_percent_of_the_mean_size": 15.0, "mean_absolute_difference_in_changes_between_members_as_percent_of_their_mean_size": 11.1}, "CCSD(T) against ωB97M-V": {"on_each_member's_sign": {"agree": 2, "disagree": 0}, "on_each_pair's_order": {"agree": 1, "disagree": 0}, "mean_difference": -1.15, "mean_absolute_difference_as_percent_of_the_mean_size": 57.5, "mean_absolute_difference_in_changes_between_members_as_percent_of_their_mean_size": 72.2}}}, {"quantity": "the product's shortest bond from the centre to that ligand, in Å", "methods_and_checks": ["B3LYP-D4 in C-PCM water, with no outer waters. Each species' form was chosen by ωB97M-V, allowing for outer waters, and so needn't be its lowest without them, or in another method."], "members": [{"member": "n = 1", "note": "In [Sb(C₂H₄NO₂)(OH)₂(H₂O)].", "B3LYP-D4": 2.157}, {"member": "n = 2", "note": "In [Sb(C₂H₄NO₂)₂(OH)(H₂O)].", "B3LYP-D4": 2.358}]}]}